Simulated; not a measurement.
{"property": "adsorption energy", "adsorbate": "Zr(NMe2)4", "adsorbate_name": "tetrakis(dimethylamido)zirconium", "adsorbate_formula": "C8H24N4Zr", "surface": "bare W(110)", "series": ["Adsorption of compounds of Zr on bare W(110), changing the ligands", "Adsorption of the compounds M(NMe2)4 on bare W(110), changing the central atom M", "Adsorption of Zr(NMe2)4 on the close-packed faces of bare metals, changing the metal", "Adsorption of Zr(NMe2)4 on the metals, nitrides and oxides that meet in selective deposition, changing the surface"], "definition": "The energy of the slab with one adsorbate, less those of the relaxed clean slab and the free adsorbate, so that a negative one means binding. It has no zero-point, thermal or spin–orbit term.", "method": "Plane-wave PAW DFT, with a dipole correction and Gaussian smearing of 0.2 eV, extrapolated to none. r²SCAN+rVV10 relaxed the slabs at a cutoff of 570 eV with a Γ-centred 3×3 mesh. rev-vdW-DF2 and vdW-DF2 each relaxed the lowest structure and its references again, with no search of its own (so a looser form may be lower in it) and with the slab scaled to its own lattice, at 510 eV (570 for vdW-DF2). The free adsorbate is in a box, at Γ with 0.01 eV of smearing, relaxed from a conformer that the learned potential OrbMol chose. The DFT code's cutoffs are the middle of a smooth edge, and its single points have its search for lower electronic states. The slab's runs have no spin.", "slab": "The slab was cut from the bulk crystal, with 4 atomic layers. The lowest 2 are held at the bulk's places. Its cell has 64 W, and one adsorbate on one side, which is 0.88 per nm².", "search": "The learned potential PET-MAD with D3 and another learned potential proposed poses from 240 starts and 48 further moves. DFT took a few steps in 13 trials, and went on to relax 7. The search was for the whole molecule, and didn't look for its reactions, whose products may lie much lower. Starts were put in contact, so a barrier may lie between the gas and a structure here.", "known_errors": "Against 16 measured energies of NH₃ and small organic molecules on Cu, Ag, Au and Pt, r²SCAN+rVV10 failed our check. It missed them by 0.22 eV on average (31% of their mean), always binding too strongly, and changes between like cases by 0.22 eV (42%). The other methods' errors in the energies were 11% in rev-vdW-DF2, 34% in vdW-DF2 and 55% in RPBE (4 cases). None of those adsorbates had Zr. Against the RPA on its own structures, on Cu, Ru, Mo and TiN, r²SCAN+rVV10 bound molecules more strongly by 0.42 eV on average (44%, in 38 cases), and atoms and radicals by 0.45 eV (12%, in 17). rev-vdW-DF2 did so by 21% and 13%. In 70 random cases, two searches that were at least as thorough as this one differed by over 0.05 eV in five (by up to 1.2 eV, or about 50%), and in a sixth only one of them found a minimum with the molecule whole. So a lower structure is missed in a few per cent or more. In 25 cases, 1.3 to 2 times the area moved the energy by 0.02 eV on average (1%), and 0.19 at most. On ten metallic faces two more held layers moved CO's and O's energies by 0.06 eV on average (2%), and by 0.13 at most.", "adsorption_energy_eV": {"r²SCAN+rVV10": -4.16, "rev-vdW-DF2": -3.63, "vdW-DF2": -1.97}, "agreement": "The 3 functionals agree on the sign. They span 2.19 eV, or 53% of r²SCAN+rVV10's value.", "lower_product_from_another_start": {"about": "So in r²SCAN+rVV10 the whole adsorbate is at best metastable. The barrier to this wasn't calculated and may be high, and other products may lie lower.", "binding": "It is split into C8H23N4Zr (bonded to the surface's W) and H (bonded to the surface's W). Within the adsorbate 2 C–H bonds opened and 1 Zr–H bond formed.", "energy_from_the_same_zero_eV": {"r²SCAN+rVV10": -5.27, "rev-vdW-DF2": -4.49, "vdW-DF2": -2.08}}, "log10_of_the_desorption_rate_per_s": {"about": "Only an estimate, which takes the binding energy for the barrier. Its prefactor of 1e16 per second is assumed, and could be off by two or three powers of ten. Each 0.1 eV of error in the energy is about another, and r²SCAN+rVV10 mostly binds too strongly, so the true rate is probably higher, and may lie outside the range. A reaction may come first.", "150 °C": {"r²SCAN+rVV10": -34, "range_over_the_functionals": [-34, -7]}, "300 °C": {"r²SCAN+rVV10": -21, "range_over_the_functionals": [-21, -1]}}, "in_r²SCAN+rVV10": {"geometry": {"about": "A bond here is a distance within 0.4 Å of the sum of two covalent radii, or 0.3 Å with H.", "binding": "3 of its N are each bonded to 1 W of the surface.", "bonds_to_the_surface": {"adsorbate N (which had bonds to 2 C and 1 Zr) to surface W": {"ang": [2.27, 2.3, 2.3], "bond_index_ICOBI": [0.4, 0.4, 0.4]}}, "height_of_its_lowest_N_over_the_outermost_W_ang": 2.3, "its_most_changed_bonds_free_and_adsorbed_ang": {"Zr–N": [[2.058, 2.213], [2.058, 2.181], [2.058, 2.181], [2.059, 2.094]], "C–H": [[1.1, 1.129], [1.101, 1.128], [1.098, 1.086], [1.092, 1.102]], "C–N": [[1.443, 1.471], [1.448, 1.471], [1.443, 1.465], [1.448, 1.465]]}, "largest_move_in_the_slab_but_for_H_ang": {"W": 0.17}, "shortest_distance_to_its_periodic_images_ang": 3.07}, "parts_of_the_energy_eV": {"straining_the_slab": 0.48, "straining_the_adsorbate": 1.45, "between_its_periodic_images_without_the_slab": -0.04, "joining_the_two_in_those_shapes": -6.05}, "rVV10's_term_within_the_whole_eV": -1.43, "bader_charges_e": {"net_on_the_adsorbate's_atoms": -0.42, "at_its_closest_bonds_before_and_after": {"adsorbate N (which had bonds to 2 C and 1 Zr)": [-1.26, -1.23], "surface W": [-0.06, 0.11]}}, "dipole_of_the_free_adsorbate_debye": 0.03, "work_function_clean_and_covered_eV": [4.99, 3.14], "d_band_centre_of_the_clean_site_from_the_fermi_level_eV": {"W": 0.0}, "other_relaxed_structures": [{"binding": "Its Zr is bonded to 2 W of the surface; 2 of its N are each bonded to 1 W of the surface.", "closest_bonds": ["adsorbate Zr (which had bonds to 4 N) to surface W, 3.17 Å", "adsorbate Zr (which had bonds to 4 N) to surface W, 3.17 Å"], "energy_from_the_same_zero_eV": -3.86}], "structure": {"about": "In Å, from the slab's nearest atom, with z along the outward normal.", "cell_ang": [[10.951, 0.0, 0.0], [-3.65, 10.325, 0.0], [0.0, 0.0, 31.0]], "adsorbate": ["Zr -2.17 3.50 2.71", "C 0.90 2.75 2.75", "N -0.39 2.24 2.32", "C -0.45 0.84 2.74", "H 1.11 2.54 3.81", "H 1.74 2.22 2.21", "H 1.00 3.82 2.58", "H 0.33 0.23 2.20", "H -1.42 0.40 2.57", "H -0.18 0.72 3.80", "C -2.94 4.03 5.38", "N -1.86 3.27 4.77", "C -1.04 2.67 5.79", "H -2.56 4.85 6.01", "H -3.59 4.49 4.62", "H -3.59 3.40 6.00", "H -0.23 2.09 5.35", "H -1.62 2.00 6.44", "H -0.59 3.44 6.44", "C -0.63 6.13 3.04", "N -1.88 5.64 2.44", "C -2.94 6.52 2.94", "H 0.23 5.57 2.68", "H -0.67 6.07 4.13", "H -0.46 7.19 2.76", "H -3.93 6.15 2.69", "H -2.86 6.65 4.03", "H -2.86 7.53 2.50", "C -4.15 1.17 3.04", "N -4.10 2.51 2.44", "C -5.28 3.22 2.94", "H -3.33 0.54 2.69", "H -4.11 1.24 4.14", "H -5.08 0.66 2.75", "H -5.26 4.28 2.68", "H -6.21 2.80 2.50", "H -5.37 3.10 4.03"], "nearest_atoms_of_the_slab": ["W 0.00 0.00 0.00", "W 1.85 2.62 0.00", "W -0.92 2.61 0.15", "W -1.80 5.23 0.18", "W -3.68 2.57 0.18", "W -6.41 2.61 -0.01", "W -2.75 7.80 -0.01", "W 0.94 5.22 -0.03", "W -2.76 0.00 -0.03", "W -5.50 0.02 -0.01", "W 0.00 7.79 -0.01", "W -4.56 5.19 -0.02", "W 2.73 0.03 0.01", "W -7.29 5.21 0.00", "W -5.49 7.76 0.00"]}}, "as_the_other_functionals_relaxed_it": {"rev-vdW-DF2": {"lattice_longer_by_percent": 0.3, "bond_from_its_N_to_W_ang": 2.28}, "vdW-DF2": {"lattice_longer_by_percent": 2.7, "bond_from_its_N_to_W_ang": 2.42}}, "orbital_levels_from_the_vacuum_eV": {"about": "An empty level within 1.2 eV of the vacuum is left out.", "r²SCAN+rVV10": {"free_adsorbate": {"highest_filled": -4.71}}}, "runs_below": "They are those on the slab with its adsorbate, and any that ran out of memory. The references' had like inputs, and are left out with their warnings. The first steps were stopped after six on purpose, which the DFT code can call a failure.", "run_times": ["run in the DFT code that needed more memory, 3 runs: 66 to 188 s each on 8 vCPUs (AMD EPYC).", "relaxations with a learned potential, and not DFT (101 atoms): 24 s on one shared H100.", "search for poses with the learned potential PET-MAD-S 1.6.0 and D3 (101 atoms): 1,542 s on 16 vCPUs (AMD EPYC).", "r²SCAN+rVV10 first steps from several poses in the DFT code, 4 runs (101 atoms): 1,450 to 2,651 s each on 8 vCPUs (AMD EPYC).", "r²SCAN+rVV10 relaxation, 7 runs (101 atoms): 205 to 3,368 s each on 8 vCPUs (AMD EPYC).", "r²SCAN+rVV10 single point, 3 runs (101 atoms): 325 to 623 s each on 16 vCPUs (AMD EPYC).", "rev-vdW-DF2 relaxation, 2 runs (101 atoms): 419 to 1,168 s each on 8 vCPUs (AMD EPYC).", "rev-vdW-DF2 single point, 2 runs (101 atoms): 60 to 156 s each on 16 vCPUs (AMD EPYC).", "vdW-DF2 relaxation, 2 runs (101 atoms): 1,073 to 1,353 s each on 16 vCPUs (AMD EPYC).", "vdW-DF2 single point, 2 runs (101 atoms): 72 to 73 s each on 16 vCPUs (AMD EPYC)."]}